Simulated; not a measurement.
{"material": "amorphous SiO₂/largely crystalline HfO₂ with an oxide layer of 50% Lu and 50% Nb", "family": "dipole layers between amorphous silica and largely crystalline hafnia", "design": {"dopant": "Nb", "codopant": "Lu", "share": 50}, "added_cations_1e14_per_cm2": {"Lu": 3.63, "Nb": 3.63}, "method": "Learned potentials made this structure. NEP89 quenched the two films, and PET-MAD relaxed them, and then, with every mass set to 25 u, melted the middle of the stack at 5000 K, held it at 3200 K for 4.5 ps, cooled it to 1400 K in 9 ps and then to 100 K, and relaxed it. r²SCAN at 500 eV (PAW, Γ point, dipole correction) then relaxed it for up to 12 steps, towards 0.12 eV/Å. Atoms tagged 0 stayed where the potentials put them, and those tagged 2 moved as one body. The undoped stacks' and crystalline oxides' values were calculated beforehand in the DFT code, with the same PAW files. A threshold shift is the vacuum step of a blank, which is the same stack with a layer of HfO₂, less this stack's.", "check_against_measurements": "This method missed its check: for six elements, differences between mean shifts were 0.32 V off, where 0.25 was allowed and predicting no change gives 0.44. That supports a large change's direction, and not its size. The other quantities are unchecked. No measured shift was compared for Lu. No measured shift was compared for Nb.", "limits": "There is no silicon channel, gate metal or fixed charge, and the layer was put at the interface by hand. The potentials have no explicit long-range electrostatics. PET-MAD's energies favour large dipoles more than r²SCAN's do, so it probably exaggerates differences between layers. The slab's free faces can set its gap. The melt's height is fixed by an assumed volume for each oxide, which the added thickness mostly repeats.", "note": "This is one small glass. Its step scatters from glass to glass by 0.6 to 1.2 V, depending on the layer, so only the mean of many is a prediction. A state's shares are as the DFT code divides it among the atoms, and another division would give other shares.", "zero_of_the_shifts": "The blank only adds HfO₂ to HfO₂, which should shift nothing, yet its vacuum step lies 0.26 ± 0.05 V from that of the stack with no layer, for an unknown cause. So the zero of these shifts is unsure by about that much, and those from the blank were mostly more negative than the measured ones.", "threshold_shift_of_all_cells_V": {"mean": 0.104, "standard_error": 0.074, "cells": 128, "mean_from_the_stack_with_no_layer": 0.369}, "r2SCAN": {"vacuum_step_hafnia_less_silica_eV": -2.751, "slab_gap_eV": 2.143, "highest_filled_state_shares": {"Si": 0.03, "O": 0.85, "Hf": 0.0, "Nb": 0.0, "Lu": 0.12}, "lowest_empty_state_shares": {"Si": 0.0, "O": 0.35, "Hf": 0.14, "Nb": 0.51, "Lu": 0.0}, "threshold_shift_V": 1.224, "largest_force_left_eV_per_angstrom": 0.278, "dopants": {"Lu": {"effective_coordination_number": 4.24, "oxygen_bond_angstrom": 2.154, "share_of_its_oxygens_on_Si": 0.67, "share_of_its_oxygens_on_Hf": 0.5}, "Nb": {"effective_coordination_number": 5.25, "oxygen_bond_angstrom": 1.967, "share_of_its_oxygens_on_Si": 0.17, "share_of_its_oxygens_on_Hf": 0.78}}, "Si_O_Si_bridges": 38, "oxygens_on_one_Si": 20, "O_O_bonds": 0}, "structure_from_the_learned_potentials": {"cell_angstrom": [10.5, 10.5, 30.0], "elements": "Si Si O O Si O Si O Si Si O O O O O O Si O O Si O O Si O O O O O Si O O O O Si O O Si Si O O Si O Si Si O O Si Si O O O O O O Si O O O O O O O Si O O Si O Si Si O O Si O O O Hf Hf O Hf Hf O Hf Hf O O O O O O Hf O O O O O O O O O Hf Hf O O O Hf Hf O O O Hf O O O O Hf O Hf O O Hf Hf O Hf Hf Hf Hf O O O O O Hf O Hf O O O O O Hf O O O Hf O O O O Nb Lu O O Lu O Lu O O Nb O O O O Nb O O O Nb Lu", "tags": "101011110001111000100001101100000001100111100011101010011100011000010001112212221112122122111221222121121112122221211122121121211122221121211122111111111111111111111111", "positions_angstrom": [[8.208, 5.418, 13.489], [3.743, 7.962, 6.479], [3.364, 4.114, 14.937], [6.683, 7.696, 8.374], [10.403, 7.154, 12.302], [1.384, 7.963, 9.744], [6.578, 9.906, 12.301], [2.705, 5.619, 9.524], [7.82, 4.75, 7.532], [2.595, 2.684, 7.808], [5.491, 1.182, 6.645], [2.336, 1.754, 14.745], [5.983, 6.105, 17.503], [5.682, 10.442, 13.541], [5.83, 9.923, 10.822], [7.615, 5.301, 9.05], [2.109, 6.927, 8.788], [10.08, 1.79, 8.645], [6.021, 6.704, 10.777], [6.416, 6.373, 9.258], [4.412, 10.348, 8.607], [3.906, 3.559, 8.127], [4.159, 0.345, 7.071], [6.768, 8.327, 12.651], [6.105, 0.474, 18.991], [9.396, 4.462, 7.368], [7.982, 0.137, 12.17], [4.312, 1.515, 10.788], [6.806, 7.455, 6.762], [1.114, 6.364, 7.656], [6.284, 1.548, 9.142], [2.072, 2.208, 9.244], [2.573, 7.153, 5.627], [4.028, 4.717, 9.248], [5.128, 5.672, 8.595], [0.05, 2.363, 11.048], [10.471, 8.756, 9.761], [6.64, 1.864, 7.576], [7.368, 5.939, 6.506], [6.578, 2.776, 11.57], [3.163, 2.947, 13.853], [9.192, 6.753, 13.319], [9.328, 0.349, 16.644], [9.496, 8.738, 6.834], [3.752, 9.564, 6.179], [1.523, 3.654, 7.135], [4.998, 2.802, 11.551], [0.655, 1.51, 9.798], [4.451, 4.105, 10.695], [0.493, 5.216, 5.439], [0.377, 0.23, 15.989], [6.892, 3.44, 7.299], [8.246, 4.815, 14.981], [9.544, 8.254, 8.395], [1.056, 6.641, 6.064], [9.807, 8.133, 11.114], [0.442, 10.346, 9.941], [4.573, 2.665, 13.138], [3.296, 7.754, 8.043], [2.926, 1.389, 6.918], [8.011, 1.134, 7.179], [8.08, 0.23, 15.674], [5.927, 7.004, 12.364], [10.473, 7.84, 5.882], [5.292, 7.533, 6.146], [9.605, 1.288, 7.151], [10.063, 10.273, 6.769], [5.2, 0.543, 9.858], [0.107, 3.94, 6.431], [7.954, 8.522, 6.292], [10.096, 2.412, 6.042], [6.598, 7.635, 17.341], [0.6, 5.763, 11.854], [3.366, 5.682, 20.541], [1.886, 4.033, 22.744], [8.605, 0.532, 24.126], [1.983, 4.788, 16.154], [4.604, 7.538, 22.551], [3.359, 0.534, 24.136], [6.02, 2.284, 23.025], [1.167, 7.99, 13.041], [0.369, 3.905, 12.541], [0.026, 2.592, 18.792], [9.856, 4.036, 22.54], [5.04, 4.056, 19.771], [9.855, 0.535, 22.544], [4.655, 2.288, 24.502], [4.199, 7.561, 19.16], [4.604, 0.538, 22.548], [0.772, 5.784, 23.026], [3.663, 2.028, 19.652], [4.116, 3.833, 17.414], [6.501, 2.266, 20.977], [9.854, 7.536, 22.541], [1.885, 7.536, 22.746], [1.513, 2.219, 20.993], [9.903, 2.287, 24.5], [7.463, 9.285, 24.55], [7.462, 5.78, 24.555], [4.357, 5.573, 18.599], [6.02, 9.284, 23.028], [9.244, 4.399, 19.01], [2.208, 3.279, 12.61], [2.212, 2.285, 24.561], [7.802, 7.62, 20.58], [7.502, 0.561, 20.485], [0.919, 6.173, 20.919], [2.213, 9.285, 24.56], [0.841, 0.598, 18.972], [3.357, 7.535, 24.137], [7.134, 0.534, 22.734], [4.605, 4.042, 22.55], [1.884, 0.535, 22.747], [6.281, 9.26, 20.938], [0.772, 2.284, 23.029], [6.766, 8.115, 18.92], [0.321, 2.266, 15.275], [2.447, 5.721, 17.948], [9.904, 9.281, 24.5], [8.608, 7.531, 24.127], [7.451, 3.811, 20.034], [7.461, 2.282, 24.549], [2.363, 0.487, 20.293], [2.575, 7.571, 20.625], [0.771, 9.284, 23.029], [10.324, 9.106, 19.301], [7.135, 4.035, 22.735], [1.15, 9.301, 20.919], [9.478, 1.986, 17.034], [1.354, 7.734, 18.933], [7.131, 7.532, 22.742], [3.357, 4.034, 24.137], [9.903, 5.782, 24.497], [8.608, 4.032, 24.125], [1.29, 2.998, 17.068], [3.671, 9.409, 20.715], [4.654, 5.785, 24.512], [8.829, 9.46, 20.597], [2.211, 5.785, 24.557], [3.042, 3.711, 20.761], [9.178, 9.893, 17.915], [9.403, 7.188, 19.379], [4.656, 9.287, 24.506], [6.017, 5.782, 23.033], [9.889, 2.207, 13.596], [7.968, 7.39, 16.602], [8.799, 4.308, 12.462], [5.573, 8.832, 16.92], [0.548, 5.86, 18.959], [2.631, 0.296, 16.347], [4.362, 7.239, 12.921], [1.321, 4.1, 19.485], [8.382, 5.367, 16.887], [6.802, 3.219, 18.193], [6.063, 10.467, 15.519], [0.04, 5.634, 17.131], [2.416, 6.622, 15.201], [5.044, 2.464, 18.193], [3.185, 9.314, 14.978], [8.828, 2.001, 19.904], [7.084, 5.733, 20.74], [0.648, 4.208, 14.677], [4.953, 9.341, 19.201], [4.734, 1.308, 16.676], [6.651, 5.81, 13.168], [3.424, 10.205, 18.402], [2.826, 7.819, 13.942], [8.45, 2.09, 11.944]]}, "structure_after_r2SCAN": {"cell_angstrom": [10.5, 10.5, 30.0], "elements": "Si Si O O Si O Si O Si Si O O O O O O Si O O Si O O Si O O O O O Si O O O O Si O O Si Si O O Si O Si Si O O Si Si O O O O O O Si O O O O O O O Si O O Si O Si Si O O Si O O O Hf Hf O Hf Hf O Hf Hf O O O O O O Hf O O O O O O O O O Hf Hf O O O Hf Hf O O O Hf O O O O Hf O Hf O O Hf Hf O Hf Hf Hf Hf O O O O O Hf O Hf O O O O O Hf O O O Hf O O O O Nb Lu O O Lu O Lu O O Nb O O O O Nb O O O Nb Lu", "tags": "101011110001111000100001101100000001100111100011101010011100011000010001112212221112122122111221222121121112122221211122121121211122221121211122111111111111111111111111", "positions_angstrom": [[8.337, 5.538, 13.401], [3.743, 7.962, 6.479], [3.472, 4.363, 14.644], [6.683, 7.696, 8.374], [10.51, 7.292, 12.244], [1.388, 7.987, 9.723], [6.872, 9.952, 12.057], [2.709, 5.622, 9.537], [7.82, 4.75, 7.532], [2.595, 2.684, 7.808], [5.491, 1.182, 6.645], [2.328, 2.007, 14.626], [6.262, 6.496, 17.174], [6.09, 10.654, 13.279], [5.934, 9.872, 10.709], [7.615, 5.301, 9.05], [2.109, 6.927, 8.788], [10.08, 1.79, 8.645], [6.052, 6.717, 10.781], [6.416, 6.373, 9.258], [4.412, 10.348, 8.607], [3.906, 3.559, 8.127], [4.159, 0.345, 7.071], [7.04, 8.406, 12.521], [6.349, 0.879, 18.575], [9.396, 4.462, 7.368], [8.253, 0.167, 11.733], [4.361, 1.456, 10.808], [6.806, 7.455, 6.762], [1.114, 6.364, 7.656], [6.284, 1.548, 9.142], [2.072, 2.208, 9.244], [2.573, 7.153, 5.627], [4.028, 4.717, 9.248], [5.128, 5.672, 8.595], [0.094, 2.463, 10.966], [10.482, 8.796, 9.724], [6.64, 1.864, 7.576], [7.368, 5.939, 6.506], [6.616, 2.81, 11.549], [3.2, 3.102, 13.685], [9.353, 6.847, 13.305], [9.31, 0.919, 16.646], [9.496, 8.738, 6.834], [3.752, 9.564, 6.179], [1.523, 3.654, 7.135], [5.04, 2.78, 11.508], [0.671, 1.517, 9.77], [4.473, 4.077, 10.675], [0.493, 5.216, 5.439], [0.302, 0.562, 15.982], [6.892, 3.44, 7.299], [8.416, 4.874, 14.875], [9.544, 8.254, 8.395], [1.056, 6.641, 6.064], [9.82, 8.226, 11.097], [0.495, 10.369, 9.923], [4.607, 2.625, 13.098], [3.296, 7.754, 8.043], [2.926, 1.389, 6.918], [8.011, 1.134, 7.179], [8.047, 0.748, 15.718], [6.076, 7.146, 12.33], [10.473, 7.84, 5.882], [5.292, 7.533, 6.146], [9.605, 1.288, 7.151], [10.063, 10.273, 6.769], [5.233, 0.516, 9.832], [0.107, 3.94, 6.431], [7.954, 8.522, 6.292], [10.096, 2.412, 6.042], [6.894, 8.006, 16.967], [0.699, 5.932, 11.71], [3.68, 6.119, 20.233], [2.262, 4.423, 22.347], [8.982, 0.922, 23.729], [2.172, 5.114, 15.863], [4.98, 7.928, 22.154], [3.735, 0.924, 23.739], [6.396, 2.674, 22.629], [1.281, 8.154, 12.943], [0.458, 4.07, 12.316], [0.439, 3.02, 18.642], [10.232, 4.426, 22.143], [5.216, 4.452, 19.424], [10.231, 0.925, 22.147], [5.031, 2.678, 24.105], [4.465, 7.968, 18.763], [4.981, 0.928, 22.151], [1.148, 6.174, 22.629], [3.934, 2.431, 19.291], [4.463, 4.304, 17.036], [6.826, 2.593, 20.551], [10.23, 7.925, 22.144], [2.261, 7.926, 22.349], [1.72, 2.572, 20.542], [10.279, 2.677, 24.103], [7.839, 9.675, 24.153], [7.838, 6.17, 24.158], [4.625, 5.983, 18.252], [6.396, 9.674, 22.631], [9.623, 4.843, 18.802], [2.284, 3.412, 12.416], [2.588, 2.674, 24.164], [8.104, 8.007, 20.199], [7.904, 0.92, 19.934], [1.228, 6.629, 20.522], [2.589, 9.675, 24.164], [1.203, 0.92, 18.554], [3.733, 7.924, 23.741], [7.51, 0.924, 22.337], [4.981, 4.432, 22.153], [2.261, 0.924, 22.351], [6.606, 9.669, 20.528], [1.148, 2.674, 22.632], [7.068, 8.511, 18.545], [0.358, 2.635, 15.139], [2.686, 6.12, 17.648], [10.28, 9.67, 24.103], [8.985, 7.921, 23.73], [7.871, 4.176, 19.794], [7.838, 2.672, 24.152], [2.729, 0.85, 19.907], [2.88, 7.987, 20.199], [1.147, 9.674, 22.632], [10.594, 9.557, 19.011], [7.511, 4.424, 22.339], [1.449, 9.698, 20.537], [9.62, 2.538, 16.914], [1.614, 8.205, 18.523], [7.508, 7.922, 22.345], [3.733, 4.424, 23.74], [10.28, 6.172, 24.1], [8.984, 4.422, 23.728], [1.547, 3.342, 16.886], [4.003, 9.788, 20.4], [5.03, 6.175, 24.115], [9.159, 9.788, 20.403], [2.588, 6.175, 24.16], [3.34, 4.146, 20.394], [9.109, 10.7, 18.097], [9.681, 7.641, 18.979], [5.032, 9.677, 24.11], [6.394, 6.172, 22.636], [9.964, 2.404, 13.486], [8.28, 7.702, 16.282], [8.882, 4.47, 12.311], [5.83, 9.187, 16.598], [0.833, 6.302, 18.581], [2.584, 0.631, 16.265], [4.541, 7.538, 12.884], [1.667, 4.559, 19.218], [8.558, 5.618, 16.711], [7.13, 3.728, 17.95], [6.068, 10.914, 15.27], [0.26, 5.984, 16.805], [2.67, 6.963, 15.066], [5.33, 2.925, 17.876], [3.255, 9.697, 14.838], [9.214, 2.48, 19.73], [7.374, 6.124, 20.403], [0.79, 4.486, 14.456], [5.298, 9.718, 18.856], [4.799, 1.768, 16.452], [6.77, 5.963, 13.187], [3.704, 10.562, 18.122], [2.976, 8.17, 13.793], [8.523, 2.186, 11.847]]}, "run_times": ["melt and quench of 2 cells with the learned potential PET-MAD, 64 runs (168 atoms): 2,389 to 7,216 s each on 4 vCPUs (AMD EPYC, Intel Xeon).", "r²SCAN relaxation, 128 runs (168 atoms): 129 to 948 s each on 16 vCPUs (AMD EPYC, Intel Xeon).", "HSE06 single point, 4 runs (168 atoms): 418 to 875 s each on 16 vCPUs (AMD EPYC, Intel Xeon)."]}